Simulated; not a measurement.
{"formula": "SrGe(PO4)2", "space_group": "C2/m", "property": "orbital make-up of the electronic states", "method": {"name": "r²SCAN, with Löwdin's projections of the states", "program": "our DFT code", "known_error": "In our tests on 61 crystals, our DFT code and VASP agreed within 0.05 eV on a centre and 1 point on a share nine times in ten, but another choice of orbitals often changes a share by 10 to 60% of itself, and typically moves a centre by 0.1 eV, or by 0.3 for an early metal's d and 0.7 for a metal's p."}, "notes": ["Our DFT code projects the states on free atoms' orbitals, made orthogonal by Löwdin's method, and our own script averages over energy, so counts and shares are approximate.", "A shell's centre is the mean energy of the middle 80% of its filled states, over all its element's atoms, and its marks are the means around their 10% and 90% points. Its count includes its share of the bonds, so a formally empty shell has one too.", "What a shell has below the lowest energy that is counted, as in the 2s bands of N, O and F, is left out, so its count can be short.", "Energies are from the valence-band top, and states are counted down to −12 eV, or −17 for Ge 4s. A shell may have gaps between its marks, so its centre is a mean and needn't be a level. Weight in a distant band can pull a mark far out, and the centre too.", "The shares of the highest filled and the lowest empty state are means over any states that are degenerate with them. Those within 0.3 eV can differ, since a flatter band nearby can outweigh that state.", "The rest of the states lies in shells that aren't named, such as most elements' outer s, or in no orbital, as between the atoms. At the lowest empty state it is so large that the named shells are a poor description. Most metals' empty p shells aren't projected on, so their neighbours' counts and shares take in part of that weight.", "The empty d shell of Sr is projected on for the shares, and not for the counts.", "The d shell of Sr is wide enough to take in part of the neighbours' states, so its weight in the filled states can be too high.", "The remaining notes are on the crystal's structure and ground state.", "A measured crystal that otherwise matches it is reported with a distortion to a lower symmetry, which the calculated one lacks.", "The gap in r²SCAN is typically 20 to 30% too narrow, by our tests."], "values": {"filled_shells": {"Ge 4s": {"electrons_per_atom": 0.6, "centre_eV": -9.7, "lower_mark_eV": -10.9, "upper_mark_eV": -5.0}, "Ge 4p": {"electrons_per_atom": 1.0, "centre_eV": -6.66, "lower_mark_eV": -8.7, "upper_mark_eV": -3.1}, "P 3p": {"electrons_per_atom": 1.1, "centre_eV": -5.19, "lower_mark_eV": -7.9, "upper_mark_eV": -2.5}, "O 2p": {"electrons_per_atom": 5.1, "centre_eV": -2.87, "lower_mark_eV": -7.1, "upper_mark_eV": -0.7}}, "shares_within_0.3_eV_of_the_valence_band_top_percent": {"O 2p": 98, "the rest": 1}, "shares_within_0.3_eV_of_the_conduction_band_bottom_percent": {"Ge 4s": 38, "O 2p": 17, "P 3p": 7, "Sr 4d": 2, "the rest": 36}, "shares_of_the_highest_filled_state_percent": {"O 2p": 99, "the rest": 1}, "shares_of_the_lowest_empty_state_percent": {"Ge 4s": 30, "O 2p": 13, "P 3p": 2, "the rest": 56}}, "structure": {"cell": {"a": 7.849, "b": 5.091, "c": 7.349, "beta": 94.32}, "sites": [["Sr", "2a", 0, 0, 0], ["Ge", "2c", 0, 0, 0.5], ["P", "4i", 0.3681, 0, 0.7068], ["O", "4i", 0.2319, 0, 0.5476], ["O", "4i", 0.3089, 0, 0.8971], ["O", "8j", 0.0181, 0.252, 0.3131]], "relaxed_in": "r²SCAN", "starting_structure": "a calculated one from the Materials Project"}, "ground_state": {"method": "r²SCAN", "program": "our DFT code", "energy_above_hull_meV_per_atom": 0, "magnetic_order": "none"}, "run_times": {"this_property": ["Our DFT code, r²SCAN single point with density of states, 2 runs (12 atoms, 144 k-points, 1,352-point k-mesh for the density of states): 10 to 15 s each on 16 vCPUs (AMD EPYC).", "Of these, the runs added for the analysis of the shells used 4.0 vCPU-minutes.", "Of these, the runs added for the analysis of the band edges used 2.7 vCPU-minutes."]}}